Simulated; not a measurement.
{"formula": "Ba2Mg12Sn7", "space_group": "P-3", "property": "refractive index and optical absorption", "method": {"name": "r²SCAN by independent particles, moved to HSE06's gap, without excitons, local fields, phonons or spin–orbit coupling", "program": "dft", "known_error": "In our test on PbTe, whose gap spin–orbit coupling nearly closes, this method falsely made it a solar cell of 28% efficiency."}, "notes": ["The remaining notes are on the crystal's structure and ground state.", "With spin–orbit coupling a gap in r²SCAN is usually too narrow, so it needn't be nearer the real one than the gap without."], "caution": "Some of these results are doubtful; see the notes after them.", "structure": {"cell": {"a": 11.712, "c": 4.684}, "sites": [["Ba", "2d", "1/3", "2/3", 0.2422], ["Mg", "6g", 0.0508, 0.4279, 0.7499], ["Mg", "6g", 0.1137, 0.2581, 0.2409], ["Sn", "1a", 0, 0, 0], ["Sn", "6g", 0.1157, 0.7039, 0.7438]], "relaxed_in": "r²SCAN", "starting_structure": "a calculated one from the Alexandria database"}, "values": {"refractive_index_at_long_wavelengths": 4.78, "electronic_permittivity": 22.8, "refractive_index_at_589_nm": 5.2, "refractive_index_at_589_nm_by_polarisation": {"across c": 5.06, "along c": 5.49}, "birefringence_at_long_wavelengths": 0.094, "birefringence_at_589_nm": 0.428, "abbe_number": null, "onset_of_direct_absorption_at_1_per_μm_eV": 0.6, "onset_above_band_gap_eV": 0.47, "onset_of_direct_absorption_at_10_per_μm_eV": 1.33, "direct_absorption_at_589_nm_per_μm": 70, "efficiency_of_an_ideal_solar_cell_0.5_μm_thick_by_direct_absorption_percent": 0.3}, "ground_state": {"method": "r²SCAN", "program": "dft", "energy_above_hull_meV_per_atom": 0, "magnetic_order": "none"}, "notes_on_the_results": {"notes": ["Spin–orbit coupling takes much of HSE06's gap, so this spectrum, which lacks it, may be far from the real one.", "Every transition is moved up by 0.08 eV, which makes the least direct gap 0.57 eV, as in HSE06. The band gap in HSE06 is 0.13 eV, and without phonons nothing is absorbed between the two.", "The transition across r²SCAN's least direct gap, at M, is weak: its Kane energy 2|p|²/m is 0.34 eV, as a mean over polarisations (0.37 across c and 0.28 along c). The first transition at that point whose mean Kane energy is 1 eV or more lies 0.70 eV higher.", "The polarisations' onsets lie close together: their spread, from where one reaches 1 per μm to where all do, is 0.01 eV.", "Up to 8 eV, the mean ε₂, smoothed by 0.1 eV, has a peak of 34 at 2.5 eV.", "Light of 589 nm lies above the direct gap, so the index there is the real part of a complex one, which we haven't tested and which can change fast with the wavelength. The mean index doesn't rise from 656 nm to 486, where it is 5.47 and 4.12, so it has no Abbe number.", "Sunlight (AM1.5G) offers 69.0 mA/cm² above the band gap of 0.13 eV, of which a film 500 nm thick on a mirror, with no reflection at its front, absorbs 62.0 by direct transitions. With only the radiative loss of a perfect absorber with that gap, a film's efficiency would be 0.3%.", "Spin–orbit coupling, which is left out, leaves little or no band gap, and may move the onsets too. A solar cell's efficiency could be far from this one.", "The onsets share the error of HSE06's gap. In our tests on 27 semiconductors to which it gave under 1 eV, HSE06 missed the measured gap by 0.2 eV on average.", "The remaining notes are on the crystal's structure and ground state.", "In r²SCAN, a gap as narrow as this crystal's is often half the real one, or less.", "Spin–orbit coupling takes the ground state's density of states at the Fermi level from 0.00 to 0.03 per eV per atom."]}, "run_times": {"this_property": ["HSE06 single point with band energies, 2 runs (21 atoms, 36 k-points): 43 s (bands at 3 k-points) and 61 s (bands at 7 k-points) on 32 vCPUs (AMD EPYC).", "r²SCAN single point with independent-particle optics, 2 runs (21 atoms, 81 k-points): 19 s (1 k-point for the optics, 37 empty bands) and 20 min (110 empty bands, k·p interpolation between the k-points) on 16 vCPUs (AMD EPYC).", "Together these used 6.4 vCPU-hours."]}}